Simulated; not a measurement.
{"formula": "Li2CrV(P2O7)2", "space_group": "P1", "property": "magnetic ground state among collinear orders", "method": {"name": "r²SCAN+U (U = 1 eV on Cr and 1 eV on V)", "program": "dft", "known_error": "On oxides and halides with a U in our tests, it told rightly whether a magnet has a net moment or is an antiferromagnet in 158 of 184, missed measured ordered moments by 0.3 μB on average, and gave an order to 10 of 11 that really have none. Its competing phases and elements may have used any of our builds. Put on one zero, their energies agreed within 0.13 meV per atom in nine of ten, but about one magnetic run in fifty ended in another state."}, "notes": ["The moments are spins alone, and a site's is that within a sphere whose radius is about 0.4 of its atom's shortest bond.", "In our tests on oxides, the gap in r²SCAN with a U missed measured ones by 0.5 eV on average, and was about as often too wide as too narrow."], "caution": "Some of these results are doubtful; see the notes after them.", "structure": {"cell": {"a": 4.804, "b": 6.964, "c": 8.084, "alpha": 89.68, "beta": 89.73, "gamma": 71.1}, "sites": [["Li", "1a", 0, 0, 0], ["Li", "1a", 0.352, 0.6554, 0.4992], ["Cr", "1a", 0.3936, 0.6004, 0.1377], ["V", "1a", 0.9631, 0.0567, 0.6376], ["P", "1a", 0.3935, 0.2421, 0.4181], ["P", "1a", 0.5813, 0.8024, 0.8185], ["P", "1a", 0.7767, 0.8483, 0.316], ["P", "1a", 0.9733, 0.4123, 0.9262], ["O", "1a", 0.047, 0.2098, 0.839], ["O", "1a", 0.1292, 0.1782, 0.4589], ["O", "1a", 0.2445, 0.4692, 0.9624], ["O", "1a", 0.3119, 0.4453, 0.3298], ["O", "1a", 0.3645, 0.8453, 0.6756], ["O", "1a", 0.4262, 0.8157, 0.9848], ["O", "1a", 0.5662, 0.726, 0.3168], ["O", "1a", 0.5776, 0.2439, 0.5709], ["O", "1a", 0.5883, 0.0823, 0.2859], ["O", "1a", 0.7848, 0.4189, 0.079], ["O", "1a", 0.7812, 0.5729, 0.7908], ["O", "1a", 0.781, 0.9332, 0.8172], ["O", "1a", 0.9297, 0.8338, 0.4817], ["O", "1a", 0.9904, 0.8036, 0.1711]], "relaxed_in": "r²SCAN+U (U = 1 eV on Cr and 1 eV on V)", "starting_structure": "a calculated one from the Alexandria database"}, "values": {"magnetic_order": "ferromagnetic", "kind_of_order_is_decided_in_this_method": false, "net_moment_μB_per_formula_unit": 5.0, "magnetisation_T": 0.23, "site_moments_μB": {"Cr": 2.43, "V": 1.55}, "list_of_orders": [{"order": "parallel spins", "energy_meV_per_magnetic_atom": 0}, {"order": "spins opposed in none of the Cr–Cr pairs at 4.80 Å, half of the Cr–V pairs at 5.14 Å, half at 5.61 Å and all at 6.27 Å", "energy_meV_per_magnetic_atom": 0.5}, {"order": "spins opposed in all of the Cr–Cr pairs at 4.80 Å, all of the Cr–V pairs at 5.14 Å, all at 5.61 Å and none at 6.27 Å", "energy_meV_per_magnetic_atom": 0.5}, {"order": "Cr opposed to V (spins opposed in none of the Cr–Cr pairs at 4.80 Å, all of the Cr–V pairs at 5.14 Å, all at 5.61 Å and all at 6.27 Å)", "energy_meV_per_magnetic_atom": 1.3}]}, "ground_state": {"method": "r²SCAN+U", "program": "dft", "energy_above_hull_meV_per_atom": 0}, "notes_on_the_results": {"notes": ["By their coarse meshes of k-points, the list's energies can be several meV off.", "The magnetic order is undecided, since the lowest states are too close to rank with confidence. One of them has opposed spins and no net moment, and the values are for another.", "This is the lowest state found from 18 collinear starts. The list's distances and energies, per Cr or V atom, are from rougher runs with fewer k-points, on the structure relaxed from parallel spins. With the full k-points, and relaxed only where that promised a gain, the best other state (spins opposed in all of the Cr–Cr pairs at 4.80 Å, all of Cr–V at 5.14 Å, all at 5.61 Å and none at 6.27 Å) lies 0.5 meV per Cr or V atom higher. The gap depends on the order: in r²SCAN+U and on the same k-points, another state, with opposed spins and no net moment, has a gap that is 0.11 eV wider. The list leaves out further states, from +0.6 up.", "The electrons with a U may settle in several states, and this is the lowest that a search found in this cell."]}}